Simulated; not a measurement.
{"formula": "AgPdS4", "space_group": "P2/c", "property": "Bader charges", "method": {"name": "r²SCAN, with Bader's analysis of the density", "program": "our DFT code", "known_error": "In our tests on over 100 crystals, our DFT code's and VASP's mean charges of an element differed by 0.01 e in the median, and by about 0.3 e at most, in perchlorates, where our DFT code's match a calculation with all the electrons."}, "notes": ["A Bader charge is not an oxidation state: in a salt it's usually smaller, and in an alloy it also counts how the atoms share the space.", "Our own script averages the atoms' charges, and gives any maximum of the density on a bond between two like atoms of a non-metal or metalloid to those atoms.", "Electrons between the atoms, as in an electride, count as an atom's unless the density has a maximum there."], "values": {"mean_charges_e": {"Ag": 0.52, "Pd": 0.42, "S": -0.23}, "mean_basin_volumes_Å3": {"Ag": 18.6, "Pd": 18.0, "S": 20.8}}, "structure": {"cell": {"a": 7.89, "b": 4.051, "c": 8.618, "beta": 119.47}, "sites": [["Ag", "2e", 0, 0.0692, 0.25], ["Pd", "2b", 0.5, 0.5, 0], ["S", "4g", 0.2255, 0.3962, 0.7228], ["S", "4g", 0.2961, 0.1564, 0.5523]], "relaxed_in": "r²SCAN", "starting_structure": "a calculated one from the Alexandria database"}, "ground_state": {"method": "r²SCAN", "program": "our DFT code", "energy_above_hull_meV_per_atom": 82, "magnetic_order": "none"}, "run_times": {"this_property": ["Our DFT code, r²SCAN single point with Bader charges (12 atoms, 360 k-points): 21 s on 16 vCPUs (Intel Xeon)."]}}